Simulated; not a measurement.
{"material": "amorphous SiO₂/largely crystalline HfO₂ with an oxide layer of 75% Ta and 25% Sn", "family": "dipole layers between amorphous silica and largely crystalline hafnia", "design": {"dopant": "Ta", "codopant": "Sn", "share": 25}, "added_cations_1e14_per_cm2": {"Sn": 1.81, "Ta": 5.44}, "method": "Learned potentials made this structure. NEP89 quenched the two films, and PET-MAD relaxed them, and then, with every mass set to 25 u, melted the middle of the stack at 5000 K, held it at 3200 K for 4.5 ps, cooled it to 1400 K in 9 ps and then to 100 K, and relaxed it. r²SCAN at 500 eV (PAW, Γ point, dipole correction) then relaxed it for up to 12 steps, towards 0.12 eV/Å. Atoms tagged 0 stayed where the potentials put them, and those tagged 2 moved as one body. The undoped stacks' and crystalline oxides' values were calculated beforehand in the DFT code, with the same PAW files. A threshold shift is the vacuum step of a blank, which is the same stack with a layer of HfO₂, less this stack's.", "check_against_measurements": "This method missed its check: for six elements, differences between mean shifts were 0.32 V off, where 0.25 was allowed and predicting no change gives 0.44. That supports a large change's direction, and not its size. The other quantities are unchecked. No measured shift was compared for Sn.", "limits": "There is no silicon channel, gate metal or fixed charge, and the layer was put at the interface by hand. The potentials have no explicit long-range electrostatics. PET-MAD's energies favour large dipoles more than r²SCAN's do, so it probably exaggerates differences between layers. The slab's free faces can set its gap. The melt's height is fixed by an assumed volume for each oxide, which the added thickness mostly repeats.", "note": "This is one small glass. Its step scatters from glass to glass by 0.6 to 1.2 V, depending on the layer, so only the mean of many is a prediction. A state's shares are as the DFT code divides it among the atoms, and another division would give other shares.", "zero_of_the_shifts": "The blank only adds HfO₂ to HfO₂, which should shift nothing, yet its vacuum step lies 0.26 ± 0.05 V from that of the stack with no layer, for an unknown cause. So the zero of these shifts is unsure by about that much, and those from the blank were mostly more negative than the measured ones. This layer's mean shift is negative from the blank and positive from the stack with no layer, so the calculation doesn't show which way it moves a threshold.", "threshold_shift_of_all_cells_V": {"mean": -0.155, "standard_error": 0.073, "cells": 118, "mean_from_the_stack_with_no_layer": 0.145}, "r2SCAN": {"vacuum_step_hafnia_less_silica_eV": -1.211, "slab_gap_eV": 3.379, "highest_filled_state_shares": {"O": 0.95, "Si": 0.0, "Hf": 0.04, "Ta": 0.01, "Sn": 0.0}, "lowest_empty_state_shares": {"O": 0.55, "Si": 0.02, "Hf": 0.04, "Ta": 0.07, "Sn": 0.31}, "threshold_shift_V": -0.141, "largest_force_left_eV_per_angstrom": 0.077, "dopants": {"Sn": {"effective_coordination_number": 4.23, "oxygen_bond_angstrom": 1.983, "share_of_its_oxygens_on_Si": 0.25, "share_of_its_oxygens_on_Hf": 0.25}, "Ta": {"effective_coordination_number": 4.93, "oxygen_bond_angstrom": 1.929, "share_of_its_oxygens_on_Si": 0.17, "share_of_its_oxygens_on_Hf": 0.5}}, "Si_O_Si_bridges": 45, "oxygens_on_one_Si": 6, "O_O_bonds": 0}, "structure_from_the_learned_potentials": {"cell_angstrom": [10.5, 10.5, 29.0], "elements": "O O O O Si O O Si O Si O Si O O O O O Si Si O O Si Si Si O Si O O O Si O O O Si Si O O O Si O Si O O Si O Si O O Si O O O O O Si O O O O O O Si O Si Si O O O Si O O Si O O Hf O O O O O Hf O Hf Hf O O O Hf Hf O Hf Hf O O Hf Hf O O O O O O O O O Hf O O Hf Hf O O O O O O O Hf O O O Hf Hf Hf O Hf Hf O O O Hf O O O Hf O O O Hf O Hf O Hf O Ta O Ta O O O O O O O Sn O O O Ta O Sn O Ta O O O O O O Ta Ta", "tags": "111010101100111010101010011111110101000001110000000000011001110011110001112212122212112122222111111122121221212212112121112111222212211221112122111111111111111111111111111", "positions_angstrom": [[2.583, 6.137, 11.207], [7.656, 8.442, 9.412], [9.975, 2.291, 11.797], [5.884, 2.443, 5.368], [0.839, 3.131, 12.083], [0.564, 1.267, 5.283], [7.366, 2.177, 11.998], [8.22, 1.629, 8.168], [8.619, 6.18, 9.513], [3.787, 5.486, 10.316], [4.979, 0.571, 7.133], [3.121, 4.092, 7.551], [5.948, 0.868, 13.778], [0.47, 9.142, 9.618], [0.975, 6.57, 9.235], [8.508, 2.124, 5.128], [8.974, 10.435, 10.533], [9.2, 8.319, 5.745], [1.428, 8.102, 8.867], [8.0, 7.351, 5.139], [6.235, 0.258, 9.986], [5.835, 0.018, 8.386], [7.504, 9.73, 10.399], [1.862, 1.843, 8.645], [3.276, 1.653, 5.499], [4.341, 7.827, 8.905], [8.455, 2.301, 9.607], [3.216, 4.978, 8.886], [10.316, 6.415, 11.533], [1.068, 5.856, 10.698], [8.512, 4.383, 11.289], [0.9, 4.234, 10.86], [7.012, 6.582, 7.416], [8.788, 5.964, 11.138], [3.934, 6.487, 6.038], [2.925, 8.393, 9.429], [9.583, 1.3, 7.365], [5.411, 6.386, 5.343], [4.66, 1.943, 6.318], [0.157, 7.94, 5.096], [6.974, 6.236, 5.815], [0.684, 10.234, 12.055], [3.21, 2.045, 9.554], [8.572, 2.788, 11.136], [1.915, 0.639, 7.554], [9.534, 1.0, 5.761], [1.792, 3.168, 7.683], [2.84, 7.321, 5.178], [8.152, 7.243, 8.376], [7.395, 0.229, 7.98], [2.162, 9.77, 5.293], [4.149, 7.168, 7.479], [7.429, 4.682, 5.497], [3.195, 5.057, 6.263], [1.643, 8.293, 5.676], [4.766, 1.717, 11.677], [4.847, 6.677, 9.975], [9.048, 9.944, 5.494], [7.467, 2.858, 7.41], [7.944, 6.708, 12.291], [4.235, 4.104, 11.03], [5.947, 2.059, 12.718], [4.41, 3.12, 7.407], [1.981, 0.748, 5.908], [3.599, 2.587, 11.031], [0.767, 1.254, 9.741], [5.309, 9.021, 8.53], [2.292, 2.405, 11.974], [7.337, 3.072, 5.802], [9.196, 7.953, 7.348], [1.437, 8.235, 7.272], [0.117, 10.434, 10.535], [3.868, 0.602, 20.093], [2.019, 8.536, 18.18], [2.197, 0.498, 23.476], [0.444, 6.897, 23.9], [5.833, 6.43, 18.184], [2.2, 9.745, 21.892], [6.068, 1.1, 19.12], [5.698, 9.752, 21.888], [9.196, 0.499, 23.474], [5.697, 7.225, 22.089], [9.317, 10.029, 19.756], [5.697, 0.502, 23.473], [7.464, 5.911, 20.174], [0.658, 0.537, 20.028], [5.697, 1.975, 22.083], [7.415, 2.321, 18.298], [7.448, 8.339, 22.372], [7.448, 4.456, 23.845], [5.697, 5.751, 23.477], [0.448, 3.084, 22.374], [3.948, 4.456, 23.849], [2.372, 3.254, 18.411], [3.543, 10.379, 16.465], [0.684, 2.019, 18.577], [9.873, 8.017, 13.994], [7.883, 7.893, 16.394], [7.738, 9.434, 14.506], [8.232, 4.198, 17.89], [0.447, 4.454, 23.845], [9.198, 7.22, 22.079], [0.368, 8.534, 20.198], [7.45, 6.899, 23.899], [7.464, 9.165, 20.065], [7.448, 3.089, 22.372], [2.197, 7.217, 22.086], [0.29, 2.482, 16.683], [3.946, 8.337, 22.376], [9.03, 4.874, 19.77], [7.447, 9.707, 23.847], [0.446, 9.704, 23.843], [5.628, 3.502, 18.314], [2.197, 1.968, 22.085], [0.414, 5.963, 20.093], [3.919, 8.481, 20.235], [3.945, 6.897, 23.904], [5.733, 4.918, 19.774], [9.198, 1.97, 22.085], [7.548, 3.295, 20.201], [3.982, 3.429, 20.324], [2.206, 4.72, 19.771], [3.946, 3.088, 22.374], [3.889, 7.286, 18.208], [1.948, 6.106, 18.161], [2.29, 9.884, 19.734], [2.197, 5.748, 23.478], [5.696, 4.503, 21.89], [3.946, 1.648, 23.9], [3.948, 9.706, 23.849], [4.116, 2.112, 18.71], [7.446, 1.649, 23.898], [9.195, 9.748, 21.889], [2.303, 0.714, 18.062], [5.543, 9.808, 19.756], [9.198, 4.497, 21.888], [0.447, 1.646, 23.903], [0.37, 3.413, 20.068], [7.497, 5.967, 16.986], [3.911, 5.872, 19.757], [9.197, 5.75, 23.472], [9.387, 6.4, 18.104], [0.448, 8.334, 22.371], [2.199, 4.496, 21.893], [6.004, 9.486, 13.484], [3.157, 3.539, 15.429], [0.473, 7.27, 18.667], [2.123, 0.567, 14.93], [10.105, 10.391, 15.377], [0.764, 3.508, 13.662], [4.605, 9.278, 17.956], [5.59, 3.412, 13.542], [9.676, 9.14, 17.951], [5.925, 4.958, 15.959], [0.692, 9.559, 13.922], [4.706, 9.442, 15.147], [8.296, 5.765, 15.092], [7.025, 9.343, 11.894], [3.923, 7.696, 14.396], [4.482, 1.464, 16.784], [1.493, 2.462, 15.173], [3.864, 7.117, 16.215], [8.601, 9.719, 16.288], [4.413, 8.734, 12.772], [9.134, 1.386, 18.915], [6.141, 7.554, 14.168], [3.982, 5.847, 13.786], [7.663, 0.668, 16.897], [2.168, 8.326, 14.366], [4.658, 4.432, 14.783], [8.126, 7.324, 14.129]]}, "structure_after_r2SCAN": {"cell_angstrom": [10.5, 10.5, 29.0], "elements": "O O O O Si O O Si O Si O Si O O O O O Si Si O O Si Si Si O Si O O O Si O O O Si Si O O O Si O Si O O Si O Si O O Si O O O O O Si O O O O O O Si O Si Si O O O Si O O Si O O Hf O O O O O Hf O Hf Hf O O O Hf Hf O Hf Hf O O Hf Hf O O O O O O O O O Hf O O Hf Hf O O O O O O O Hf O O O Hf Hf Hf O Hf Hf O O O Hf O O O Hf O O O Hf O Hf O Hf O Ta O Ta O O O O O O O Sn O O O Ta O Sn O Ta O O O O O O Ta Ta", "tags": "111010101100111010101010011111110101000001110000000000011001110011110001112212122212112122222111111122121221212212112121112111222212211221112122111111111111111111111111111", "positions_angstrom": [[2.558, 6.12, 11.185], [7.643, 8.433, 9.401], [9.974, 2.291, 11.766], [5.884, 2.443, 5.368], [0.828, 3.155, 12.005], [0.564, 1.267, 5.283], [7.369, 2.159, 11.993], [8.22, 1.629, 8.168], [8.641, 6.165, 9.479], [3.779, 5.484, 10.307], [4.979, 0.571, 7.133], [3.121, 4.092, 7.551], [5.916, 0.89, 13.76], [0.454, 9.151, 9.578], [0.962, 6.578, 9.207], [8.508, 2.124, 5.128], [8.96, 10.443, 10.484], [9.2, 8.319, 5.745], [1.426, 8.106, 8.859], [8.0, 7.351, 5.139], [6.224, 0.271, 9.973], [5.835, 0.018, 8.386], [7.496, 9.734, 10.366], [1.862, 1.843, 8.645], [3.276, 1.653, 5.499], [4.334, 7.826, 8.909], [8.449, 2.308, 9.599], [3.202, 4.982, 8.88], [10.315, 6.369, 11.516], [1.057, 5.835, 10.648], [8.49, 4.377, 11.278], [0.893, 4.211, 10.747], [7.012, 6.582, 7.416], [8.786, 5.947, 11.099], [3.934, 6.487, 6.038], [2.917, 8.388, 9.434], [9.583, 1.3, 7.365], [5.411, 6.386, 5.343], [4.66, 1.943, 6.318], [0.157, 7.94, 5.096], [6.974, 6.236, 5.815], [0.678, 10.271, 11.98], [3.211, 2.027, 9.545], [8.563, 2.784, 11.129], [1.915, 0.639, 7.554], [9.534, 1.0, 5.761], [1.792, 3.168, 7.683], [2.84, 7.321, 5.178], [8.152, 7.243, 8.376], [7.395, 0.229, 7.98], [2.162, 9.77, 5.293], [4.149, 7.168, 7.479], [7.429, 4.682, 5.497], [3.195, 5.057, 6.263], [1.643, 8.293, 5.676], [4.767, 1.711, 11.648], [4.841, 6.674, 9.974], [9.048, 9.944, 5.494], [7.467, 2.858, 7.41], [7.91, 6.74, 12.184], [4.233, 4.1, 11.006], [5.94, 2.074, 12.695], [4.41, 3.12, 7.407], [1.981, 0.748, 5.908], [3.6, 2.585, 11.015], [0.741, 1.278, 9.708], [5.296, 9.025, 8.531], [2.284, 2.425, 11.95], [7.337, 3.072, 5.802], [9.196, 7.953, 7.348], [1.437, 8.235, 7.272], [0.097, 10.45, 10.474], [3.804, 0.683, 19.883], [1.963, 8.619, 17.961], [2.135, 0.601, 23.271], [0.382, 7.0, 23.695], [5.752, 6.501, 17.997], [2.138, 9.848, 21.687], [6.011, 1.186, 18.937], [5.636, 9.855, 21.683], [9.134, 0.603, 23.269], [5.635, 7.328, 21.884], [9.257, 10.118, 19.565], [5.635, 0.605, 23.268], [7.418, 6.007, 19.914], [0.6, 0.621, 19.835], [5.635, 2.078, 21.878], [7.356, 2.405, 18.11], [7.386, 8.442, 22.167], [7.386, 4.56, 23.64], [5.635, 5.855, 23.272], [0.387, 3.188, 22.169], [3.886, 4.559, 23.644], [2.307, 3.329, 18.223], [3.478, 10.449, 16.308], [0.62, 2.099, 18.4], [9.806, 8.103, 13.905], [7.816, 7.949, 16.253], [7.671, 9.482, 14.378], [8.205, 4.259, 17.7], [0.385, 4.558, 23.64], [9.136, 7.323, 21.874], [0.321, 8.625, 19.996], [7.388, 7.002, 23.694], [7.407, 9.249, 19.867], [7.386, 3.192, 22.166], [2.135, 7.321, 21.881], [0.206, 2.559, 16.507], [3.884, 8.44, 22.171], [8.987, 4.959, 19.572], [7.386, 9.81, 23.642], [0.384, 9.807, 23.638], [5.572, 3.586, 18.123], [2.135, 2.071, 21.88], [0.363, 6.068, 19.915], [3.857, 8.573, 20.029], [3.883, 7.001, 23.699], [5.67, 5.002, 19.579], [9.136, 2.074, 21.88], [7.486, 3.392, 20.002], [3.922, 3.525, 20.117], [2.149, 4.808, 19.572], [3.885, 3.191, 22.169], [3.834, 7.345, 18.014], [1.9, 6.177, 17.973], [2.228, 9.962, 19.534], [2.135, 5.851, 23.273], [5.635, 4.606, 21.685], [3.884, 1.751, 23.695], [3.886, 9.809, 23.644], [4.061, 2.197, 18.518], [7.384, 1.752, 23.693], [9.133, 9.851, 21.684], [2.235, 0.788, 17.863], [5.489, 9.893, 19.552], [9.136, 4.6, 21.683], [0.385, 1.749, 23.698], [0.307, 3.514, 19.868], [7.449, 6.031, 16.842], [3.847, 5.963, 19.576], [9.135, 5.854, 23.266], [9.369, 6.458, 17.888], [0.386, 8.437, 22.166], [2.137, 4.6, 21.688], [5.927, 9.518, 13.394], [3.108, 3.612, 15.31], [0.424, 7.351, 18.471], [2.061, 0.642, 14.779], [10.04, 10.48, 15.237], [0.735, 3.62, 13.557], [4.559, 9.336, 17.755], [5.574, 3.444, 13.472], [9.626, 9.212, 17.771], [5.886, 5.033, 15.816], [0.632, 9.625, 13.827], [4.581, 9.448, 14.979], [8.264, 5.806, 14.962], [7.009, 9.345, 11.848], [3.828, 7.71, 14.206], [4.446, 1.515, 16.604], [1.454, 2.55, 15.044], [3.788, 7.106, 16.017], [8.537, 9.78, 16.13], [4.372, 8.741, 12.604], [9.07, 1.474, 18.748], [6.09, 7.601, 14.058], [3.958, 5.874, 13.578], [7.6, 0.718, 16.741], [2.08, 8.35, 14.196], [4.611, 4.504, 14.656], [8.07, 7.364, 14.014]]}, "run_times": ["melt and quench of 2 cells with the learned potential PET-MAD, 64 runs (171 atoms): 2,475 to 5,397 s each on 4 vCPUs (AMD EPYC, Intel Xeon).", "r²SCAN relaxation, 128 runs (171 atoms): 139 to 2,448 s each on 16 vCPUs (AMD EPYC, Intel Xeon).", "HSE06 single point, 4 runs (171 atoms): 484 to 1,053 s each on 16 vCPUs (AMD EPYC, Intel Xeon)."]}